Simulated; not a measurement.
{"formula": "BaGa2SiO6", "space_group": "C2/c", "property": "Bader charges", "method": {"name": "r²SCAN, with Bader's analysis of the density", "program": "our DFT code", "known_error": "In our tests on over 100 crystals, our DFT code's and VASP's mean charges of an element differed by 0.01 e in the median, and by about 0.3 e at most, in perchlorates, where our DFT code's match a calculation with all the electrons."}, "notes": ["Sites are numbered by element in the order of the structure's list, and are given only where an element's atoms differ by 0.05 e or more.", "A Bader charge is not an oxidation state: in a salt it's usually smaller, and in an alloy it also counts how the atoms share the space.", "Our own script averages the atoms' charges, and gives any maximum of the density on a bond between two like atoms of a non-metal or metalloid to those atoms.", "The remaining notes are on the crystal's structure and ground state.", "The gap in r²SCAN is typically 20 to 30% too narrow, by our tests."], "structure": {"cell": {"a": 11.17, "b": 9.507, "c": 6.529, "beta": 122.03}, "sites": [["Ba", "4e", 0, 0.1897, 0.25], ["Ga", "8f", 0.2061, 0.44, 0.1369], ["Si", "4e", 0, 0.8074, 0.25], ["O", "8f", 0.0979, 0.2829, 0.9912], ["O", "8f", 0.1001, 0.0936, 0.6992], ["O", "8f", 0.1808, 0.4384, 0.3984]], "relaxed_in": "r²SCAN", "starting_structure": "a calculated one from the Alexandria database"}, "values": {"mean_charges_e": {"Ba": 1.65, "Ga": 1.97, "Si": 3.33, "O": -1.49}, "charges_of_unlike_sites_e": {"O1": -1.56, "O2": -1.56, "O3": -1.34}, "mean_basin_volumes_Å3": {"Ba": 23.8, "Ga": 9.8, "Si": 2.8, "O": 16.8}}, "ground_state": {"method": "r²SCAN", "program": "our DFT code", "energy_above_hull_meV_per_atom": 75, "magnetic_order": "none"}, "run_times": {"this_property": ["Our DFT code, r²SCAN single point with Bader charges (20 atoms, 150 k-points): 14 s on 16 vCPUs (AMD EPYC)."]}}